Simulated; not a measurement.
{"formula": "Y2O2S", "space_group": "P-3m1", "property": "self-trapping of a carrier as a small polaron", "of": {"carrier": "electron"}, "method": {"name": "r²SCAN supercell at one k-point, searched from several distortions in PBEsol, with the carrier's self-interaction avoided by taking its energy from an orbital of the distorted, neutral cell and its forces from a run with a twentieth of it, and corrected for the cell's size", "program": "VASP 6.6.1, with our DFT code for the permittivities, and pydefect 0.10.1 for the correction", "known_error": "In 34 cases in oxides and halides, of which only three were free holes, it agreed with measurement on whether a carrier traps itself."}, "notes": ["The remaining notes are on the crystal's structure and ground state.", "The gap in r²SCAN is typically 20 to 30% too narrow, by our tests."], "caution": "Some of these results are doubtful; see the notes after them.", "structure": {"cell": {"a": 3.792, "c": 6.6}, "sites": [["Y", "2d", "1/3", "2/3", 0.2831], ["O", "2d", "1/3", "2/3", 0.6292], ["S", "1a", 0, 0, 0]], "relaxed_in": "r²SCAN", "starting_structure": "a calculated one from the Materials Project"}, "values": {"trapping_energy_eV": null}, "ground_state": {"method": "r²SCAN", "program": "our DFT code", "energy_above_hull_meV_per_atom": 0, "magnetic_order": "none"}, "notes_on_the_results": {"notes": ["The supercell has 60 atoms, and its images lie 10.1 Å apart. In that cell, at one mean-value k-point, away from Γ, VASP relaxed two starting distortions with PBEsol, and then with r²SCAN the two lowest that stayed localised. In r²SCAN, at that k-point, the undistorted cell's lowest empty orbital is 79% on Y and 19% on O, counting only what lies within spheres about the atoms, which would miss much of it if it is s-like. The electron's level is the energy of the lowest empty orbital of the distorted, neutral cell.", "The numbers below aren't settled, and the electron may not be trapped at all, since it is spread over many atoms, and bound only by the correction for the cell's size.", "The electron may trap itself, but gains only 0.06 eV over a free one at the conduction-band bottom, which is within this method's error. Its level lies 0.91 eV below that edge, and the distortion costs 0.85 eV of that. But here the electron lies on a row of Y atoms, 5.10 to 5.83 Å apart, that runs right through the supercell and its images, though the correction for the cell's size takes it for a point charge. So its shape and its level's depth can't be trusted, and its gain is probably too large. In Ca₃SrO₄, the one oxide whose holes we tested for this, in PBEsol, larger cells lowered the gain by up to 0.1 eV.", "10% of its orbital is on one Y, with 50% in all on five more Y, up to 5.1 Å away. The first Y's 4 bonds to O, of 2.27 Å, change by between −0.02 and +0.06 Å, and its 3 bonds to S, of 2.88 Å, change by between −0.02 and +0.05 Å.", "These energies already include pydefect's correction for the cell's small size, mostly for the ions' polarisation beyond it. It lowers the electron's energy by 0.26 eV and deepens its level by 0.53 eV, but those parts depend on the supercell, and only the totals belong to the crystal. The correction uses a high-frequency permittivity of 4.7 to 4.8 by axis, and a static permittivity of 13.1 to 13.6 by axis.", "Hopping barrier: not settled, since at a hop's midpoint the carrier spreads too far for this cell to show whether it is still bound."]}, "run_times": {"this_property": ["Our DFT code, r²SCAN single point (5 atoms, 144 k-points): 5 s on 4 vCPUs (Intel Xeon).", "Our DFT code, r²SCAN DFPT Γ-point phonons, permittivity and Born charges with their ground state (5 atoms, 144 k-points, further k-points of its own for the field's response): 19 s on 4 vCPUs (AMD EPYC).", "pydefect, finite-size charge corrections, 6 runs: 3 to 4 s each on 4 vCPUs (Intel Xeon), summing to 20 s."]}}